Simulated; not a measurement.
{"formula": "GeV4Se4S4", "space_group": "F-43m", "property": "dielectric response", "method": {"name": "r²SCAN+U (U = 1 eV on V) finite displacements for the vibrations and the Born charges, by forces and Berry phases, and PBEsol+U (U = 2.4 eV on V) perturbation theory for the electronic permittivity, at 0 K, in its magnetic order", "program": "dft", "known_error": "In our tests on magnetic insulators, nearly all with a U, PBEsol's electronic permittivity on its own structures was typically 17% above the measured one (17 crystals, whose mean errors ran from 5 to 40%), and in CrN, where it stood in as it does here, both permittivities were about 35% above those of one measured film."}, "notes": ["The remaining notes are on the crystal's structure and ground state.", "r²SCAN can choose the wrong magnetic order, or give one to a crystal that really has none."], "caution": "Some of these results are doubtful; see the notes after them.", "values": {"static_permittivity": null, "electronic_permittivity": null, "ionic_permittivity": null, "refractive_index": null, "principal_refractive_indices": null, "birefringence": null, "reflectance_below_the_gap": null, "electronic_polarisability_Å3_per_formula_unit": null, "static_permittivity_tensor": null, "electronic_permittivity_tensor": null, "born_charges_e": null, "infrared_active_frequencies_cm-1": null, "permittivity_that_each_adds": null, "other_optical_frequencies_cm-1": null, "highest_polar_longitudinal_frequency_cm-1": null}, "structure": {"cell": {"a": 10.149}, "sites": [["Ge", "4a", 0, 0, 0], ["V", "16e", 0.3968, 0.3968, 0.3968], ["Se", "16e", 0.1358, 0.1358, 0.1358], ["S", "16e", 0.6225, 0.6225, 0.6225]], "relaxed_in": "r²SCAN", "starting_structure": "a calculated one from the Open Quantum Materials Database"}, "ground_state": {"method": "r²SCAN", "program": "dft", "energy_above_hull_meV_per_atom": 9, "magnetic_order": "antiferromagnetic", "kind_of_order_is_decided_in_this_method": false}, "notes_on_the_results": {"notes": ["In r²SCAN the gap is under 0.3 eV, so the crystal was relaxed again in r²SCAN+U, with a U of 1 eV on V. These results are for that crystal, and the structure that is given is the one from which it began. The new cell is 3.1% larger, with the space group C2, and its gap on the k-mesh is 0.41 eV. Any axes, sites and symmetries in these results are that group's.", "The numbers that follow are only as calculated, and are too unsure to count as results. In PBEsol+U the least direct gap is only 0.20 eV, under our limit of 0.3 eV, below which the response to a field may not be converged.", "Perturbation theory here doesn't take r²SCAN with spin, so the electronic permittivity is PBEsol+U's, on the same structure. HSE06 gave no electronic permittivity. The response to a field didn't converge with the k-points of our usual mesh, and no finer one was run. So PBEsol stood in for HSE06, with a U of 2.4 eV on V. In our tests PBEsol+U's value was 8 to 34% above HSE06's in seven magnets, and 81% in one with a narrow gap, so it doesn't compare well with another crystal's in HSE06.", "Electronic permittivity ε∞, with the ions held: 13.36 along b, and from 13.46 to 16.04 in the plane of a and c, with a mean of 14.29. Well below the gap and above the vibrations, the mean gives a refractive index of 3.780, and the birefringence is 0.350.", "Born charges in e, as means over directions, with their range over an element's sites: Ge +2.62, V +1.27 to +1.86, Se −1.51 to −1.43, S −0.83 to −0.66.", "Static permittivity, with the ions free and the cell held: 14.8 along b, and from 14.6 to 18.6 in the plane of a and c, with a mean of 16.0. Of the 1.71 that the ions add to the mean permittivity, 0.26 comes from the vibration at 320 cm⁻¹ (kinetic energy 66% S and 34% V), 0.23 from that at 262 cm⁻¹ (58% Ge and 33% Se) and 0.18 from that at 269 cm⁻¹ (35% S, 29% V, 22% Ge and 14% Se). The lowest vibration that adds 0.1 or more is at 256 cm⁻¹ (55% Ge and 34% Se), and adds 0.13. The polar vibrations' mean frequency, weighted by what each adds and taken over inverse squares, is 203 cm⁻¹. That leaves out those under 108 cm⁻¹, which together add only 0.03.", "Optical vibrations at Γ, without the longitudinal shift, run from 105 to 411 cm⁻¹, and number 36. The lowest optical vibration's kinetic energy is 48% Se, 25% Ge and 21% V, and the highest one's 59% S and 41% V. With the field that a long polar wave brings, the highest frequency in any direction is 413 cm⁻¹.", "A comparison in PBEsol, with a U of 2.4 eV on V, on the crystal relaxed again, gave no result. In PBEsol+U the least direct gap is only 0.16 eV, under our limit of 0.3 eV, below which the response to a field may not be converged. That relaxation, and any run in PBEsol with phonons or Berry phases, count in this record's times, but not in its values.", "The remaining notes are on the crystal's structure and ground state.", "The magnetic order is undecided, since the states that were compared may fill their orbitals differently.", "In its magnetic order, a distortion strains the crystal by up to 1.0% and shifts atoms by up to 0.02 Å, which is averaged out in the structure that is given.", "Calculated moments can open a gap as narrow as this crystal's in one that is really a metal, as r²SCAN's do in TaSe₂, though a real gap may also be wider."]}, "run_times": {"this_property": ["r²SCAN+U single point, 3 runs (26 atoms, 36 k-points, spin-polarised): 40 to 46 s each on 4 vCPUs (Intel Xeon), summing to 2.1 min.", "r²SCAN+U single point, 6 runs (26 atoms, spin-polarised): from 15 s (24 k-points) to 80 s (128 k-points) on 16 vCPUs (Intel Xeon), summing to 2.9 min.", "r²SCAN+U search for the lowest filling of the orbitals, 2 runs (26 atoms, 4 k-points, spin-polarised, light settings): 3.4 to 6.5 min each on 4 vCPUs (Intel Xeon).", "r²SCAN+U relaxation, 4 runs (26 atoms, spin-polarised): from 53 s (36 k-points, 8 steps) to 80 s (32 k-points, 10 steps) on 16 vCPUs (Intel Xeon), summing to 4.2 min.", "r²SCAN+U single point with band energies, 2 runs (26 atoms, 72 k-points, spin-polarised): 56 s (bands at 16 k-points) and 2.4 min (bands at 88 k-points) on 16 vCPUs (Intel Xeon).", "r²SCAN+U finite-difference Γ-point phonons with their ground state (26 atoms, 72 k-points, spin-polarised): 87 min on 16 vCPUs (Intel Xeon).", "r²SCAN+U single point with Berry-phase polarisation, 40 runs (26 atoms, 144 k-points, spin-polarised): 2.5 to 5.3 min each on 16 vCPUs, summing to 2.5 h.", "HSE06 single point (26 atoms, 18 k-points, spin-polarised): 21 min on 16 vCPUs (Intel Xeon).", "HSE06 DFPT permittivity and Born charges with their ground state (26 atoms, 18 k-points, spin-polarised): 4.2 h on 32 vCPUs (Intel Xeon).", "PBEsol+U single point, 4 runs (26 atoms, 24 k-points, spin-polarised): 38 to 83 s each on 4 vCPUs (Intel Xeon), summing to 3.9 min.", "PBEsol+U single point, 2 runs (26 atoms, spin-polarised): 33 s (72 k-points) and 76 s (128 k-points) on 16 vCPUs (Intel Xeon).", "PBEsol+U search for the lowest filling of the orbitals (26 atoms, 4 k-points, spin-polarised, light settings): 2.0 min on 4 vCPUs (Intel Xeon).", "PBEsol+U single point with band energies, 4 runs (26 atoms, 72 k-points, spin-polarised): from 32 s (bands at 16 k-points) to 2.1 min (bands at 88 k-points) on 16 vCPUs (Intel Xeon), summing to 5.5 min.", "PBEsol+U DFPT permittivity and Born charges with their ground state (26 atoms, 72 k-points, further k-points of its own for the field's response, spin-polarised): 48 min on 16 vCPUs (Intel Xeon).", "PBEsol+U relaxation, 2 runs (26 atoms, spin-polarised): 29 s (72 k-points, 2 steps) and 51 s (32 k-points, 9 steps) on 16 vCPUs (Intel Xeon).", "Together these used 221 vCPU-hours."]}}